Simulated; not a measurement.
{"formula": "CaRh6Si3As", "space_group": "P-6m2", "property": "optical response and colour of a metal", "method": {"name": "r²SCAN", "program": "dft", "known_error": "In our tests on 21 metals, its reflectance near 633 nm missed the measured one by 4 percentage points in the median, but by 19 to 28 in copper, TiN and AuAl₂, and in an earlier test by 38 in VN."}, "notes": ["The spectrum is that of independent particles, without local fields or spin–orbit coupling. The free electrons' damping isn't calculated, but taken as 0.1 eV. The transitions between bands are smeared by 0.1 eV, and their lifetimes, which would smooth peaks and dips, are left out.", "A reflectance is a flat surface's at normal incidence, and the colour is that of its mirror reflection in daylight. They and ε are means over polarisations. The film is free-standing and has that mean ε, and the sunlight is AM1.5G. The sphere is far smaller than the wavelength, and a value for a range is a mean over photon energy.", "The lowest plasmon is taken as the first energy at which ε₁ rises through zero with an ε₂ under 2, or under 5 if that zero is sharp. The strongest peak of energy loss can lie far higher. Over 8 eV ε₁ often grazes zero, so the plasmon can be many eV wide, and another zero could have counted. Its energy hasn't been tested against measurement."], "structure": {"cell": {"a": 7.029, "c": 3.78}, "sites": [["Ca", "1a", 0, 0, 0], ["Rh", "3j", 0.5345, 0.4655, 0], ["Rh", "3k", 0.1958, 0.8042, 0.5], ["Si", "3k", 0.8002, 0.1998, 0.5], ["As", "1c", "1/3", "2/3", 0]], "relaxed_in": "r²SCAN", "starting_structure": "a calculated one, made by putting other elements into a structure from the Materials Project or the Crystallography Open Database and relaxing it with the learned potential PET-OMat"}, "values": {"unscreened_plasma_energy_of_free_electrons_eV": 3.31, "polarisation_of_plasmon_and_onset": "none, as they are those of the mean ε", "lowest_plasmon_eV": 20.08, "interband_onset_eV": null, "reflectance_percent": {"450 nm": 45, "550 nm": 53, "633 nm": 53, "650 nm": 52}, "permittivity_at_633_nm": {"ε1": 6.5, "ε2": 23}, "interband_ε2": {"0.5 eV": 18, "0.75 eV": 43, "1 eV": 28, "1.25 eV": 22, "1.5 eV": 25, "2 eV": 24, "3 eV": 14, "5 eV": 7.9}, "colour_CIELAB": {"L*": 78, "a*": -2, "b*": 6, "C*": 7}, "sunlight_absorbed_by_an_opaque_piece_percent": 47, "daylight_through_a_10_nm_film_percent": 22, "width_of_hyperbolic_range_eV": 0.0, "absorption_of_a_small_sphere_in_water_um2_per_um3": {"400 to 700 nm": 14, "700 to 1350 nm": 4.7}, "mean_interband_ε2_from_800_to_2500_nm": 29}, "ground_state": {"method": "r²SCAN", "program": "dft", "energy_above_hull_meV_per_atom": 57, "magnetic_order": "none"}, "notes_on_the_results": {"notes": ["The mean ε₁ first rises through zero at 0.48 eV, but with an ε₂ of 26 that is too damped to count as a plasmon. The lowest zero that is sharp, or has little loss, is the plasmon at 20.08 eV.", "Up to 8 eV, the mean ε₂ of the transitions between bands has a local peak of 42 at 0.8 eV. It is already over 1 at 0.3 eV, the lowest energy that is looked at, so no onset is given. A clear window, in which it stays under 1 just above the plasmon, is looked for only where the plasmon lies under 5 eV.", "At 633 nm, depending on the polarisation, it reflects 54% across c and 51% along c, a contrast of 4 points by the unrounded values.", "The absorption of a small sphere of it in water has no strong, clear peak between 0.5 and 5 eV, but rises to 51 μm² per μm³ by 5 eV. The sphere's plasmon needs ε₁ near −3.5 and a small ε₂.", "From 4.17 eV to 6.01 eV, ε₁ is negative for one polarisation and positive for another, and that is the widest of several such stretches. But to count as hyperbolic it has to be larger in size than ε₂ in both, and no such range is 0.05 eV wide. Within that stretch it comes nearest at 5.57 eV, where ε is 1.6 + 7.4i across c and −1.4 + 6.2i along c."]}, "run_times": {"this_property": ["r²SCAN single point with independent-particle optics (11 atoms, 432 k-points, 156 bands, k·p interpolation between the k-points): 2.0 min on 4 vCPUs (AMD EPYC)."]}}